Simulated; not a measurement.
{"formula": "NH4BeF3", "space_group": "P2_1/c", "property": "orbital make-up of the electronic states", "method": {"name": "r²SCAN+rVV10, with Löwdin's projections of the states", "program": "our DFT code", "known_error": "In our tests on 61 crystals, our DFT code and VASP agreed within 0.05 eV on a centre and 1 point on a share nine times in ten, but another choice of orbitals often changes a share by 10 to 60% of itself, and typically moves a centre by 0.1 eV, or by 0.3 for an early metal's d and 0.7 for a metal's p."}, "notes": ["Our DFT code projects the states on free atoms' orbitals, made orthogonal by Löwdin's method, and our own script averages over energy, so counts and shares are approximate.", "A shell's centre is the mean energy of the middle 80% of its filled states, over all its element's atoms, and its marks are the means around their 10% and 90% points. Its count includes its share of the bonds, so a formally empty shell has one too.", "What a shell has below the lowest energy that is counted, as in the 2s bands of N, O and F, is left out, so its count can be short.", "Energies are from the valence-band top, and states are counted down to −12 eV. A shell may have gaps between its marks, so its centre is a mean and needn't be a level. Weight in a distant band can pull a mark far out, and the centre too.", "The shares of the highest filled and the lowest empty state are means over any states that are degenerate with them. Those within 0.3 eV can differ, since a flatter band nearby can outweigh that state.", "The remaining notes are on the crystal's structure and ground state.", "The gap in r²SCAN+rVV10 is typically 20 to 30% too narrow, by our tests."], "caution": "Some of these results are doubtful; see the notes after them.", "values": {"filled_shells": {"N 2p": {"electrons_per_atom": 4.2, "centre_eV": -4.86, "lower_mark_eV": -5.2, "upper_mark_eV": -2.2}, "H 1s": {"electrons_per_atom": 0.4, "centre_eV": -5.03, "lower_mark_eV": -5.2, "upper_mark_eV": -4.5}, "F 2p": {"electrons_per_atom": 5.6, "centre_eV": -1.4, "lower_mark_eV": -3.8, "upper_mark_eV": -0.2}}, "shares_within_0.3_eV_of_the_valence_band_top_percent": {"F 2p": 96, "N 2p": 3, "the rest": 1}, "shares_within_0.3_eV_of_the_conduction_band_bottom_percent": {"H 1s": 34, "F 2p": 1, "the rest": 65}, "shares_of_the_highest_filled_state_percent": {"F 2p": 95, "N 2p": 4, "the rest": 1}, "shares_of_the_lowest_empty_state_percent": {"H 1s": 37, "the rest": 63}}, "structure": {"cell": {"a": 5.699, "b": 4.561, "c": 13.392, "beta": 114.58}, "sites": [["N", "4e", 0.1692, 0.2243, 0.3993], ["H", "4e", 0.0571, 0.0397, 0.3885], ["H", "4e", 0.0606, 0.0874, 0.8867], ["H", "4e", 0.2574, 0.2183, 0.347], ["H", "4e", 0.3141, 0.2279, 0.4782], ["Be", "4e", 0.4162, 0.1569, 0.1787], ["F", "4e", 0.1277, 0.2213, 0.1298], ["F", "4e", 0.4507, 0.738, 0.3934], ["F", "4e", 0.4539, 0.6848, 0.7056]], "relaxed_in": "r²SCAN+rVV10", "starting_structure": "a measured one from the Crystallography Open Database"}, "ground_state": {"method": "r²SCAN+rVV10", "program": "our DFT code", "energy_above_hull_meV_per_atom": 0, "magnetic_order": "none"}, "notes_on_the_results": {"notes": ["The rest of the states lies in shells that aren't named, such as most elements' outer s, or in no orbital, as between the atoms. At the conduction-band bottom it is so large that the named shells are a poor description.", "The remaining notes are on the crystal's structure and ground state.", "Its volume ends 7% smaller than in the measured structure from which it began. The calculation leaves out thermal and zero-point expansion.", "The crystal's relaxation began in space group Pc with 36 atoms in the primitive cell, and ended within 0.03 Å of the higher symmetry of space group P2_1/c."]}, "run_times": {"this_property": ["Our DFT code, r²SCAN+rVV10 single point with density of states (36 atoms, 90 k-points, 600-point k-mesh for the density of states): 79 s on 16 vCPUs (AMD EPYC)."]}}